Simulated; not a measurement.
{"formula": "C2H2CdIN3S", "space_group": "Pbcn", "property": "orbital make-up of the electronic states", "method": {"name": "r²SCAN+rVV10, with Löwdin's projections of the states", "program": "our DFT code", "known_error": "In our tests on 61 crystals, our DFT code and VASP agreed within 0.05 eV on a centre and 1 point on a share nine times in ten, but another choice of orbitals often changes a share by 10 to 60% of itself, and typically moves a centre by 0.1 eV, or by 0.3 for an early metal's d and 0.7 for a metal's p."}, "notes": ["Our DFT code projects the states on free atoms' orbitals, made orthogonal by Löwdin's method, and our own script averages over energy, so counts and shares are approximate.", "A shell's centre is the mean energy of the middle 80% of its filled states, over all its element's atoms, and its marks are the means around their 10% and 90% points. Its count includes its share of the bonds, so a formally empty shell has one too.", "In our tests against measurement (in arXiv:1505.05245 and arXiv:2007.11150), r²SCAN put the d states of Zn and Cd 1.6 to 3.2 eV too high.", "Energies are from the valence-band top, and states are counted down to −12 eV, or −17 for Cd 4d. A shell may have gaps between its marks, so its centre is a mean and needn't be a level. Weight in a distant band can pull a mark far out, and the centre too.", "The shares of the highest filled and the lowest empty state are means over any states that are degenerate with them. Those within 0.3 eV can differ, since a flatter band nearby can outweigh that state.", "These states are calculated without spin–orbit coupling, which would split I 5p.", "The remaining notes are on the crystal's structure and ground state.", "The gap in r²SCAN+rVV10 is typically 20 to 30% too narrow, by our tests."], "caution": "Some of these results are doubtful; see the notes after them.", "values": {"filled_shells": {"Cd 4d": {"electrons_per_atom": 10.0, "centre_eV": -7.41, "lower_mark_eV": -7.7, "upper_mark_eV": -6.6}, "C 2p": {"electrons_per_atom": 2.3, "centre_eV": -6.18, "lower_mark_eV": -10.8, "upper_mark_eV": -2.0}, "N 2p": {"electrons_per_atom": 3.6, "centre_eV": -5.72, "lower_mark_eV": -11.2, "upper_mark_eV": -2.0}, "H 1s": {"electrons_per_atom": 0.6, "centre_eV": -8.48, "lower_mark_eV": -11.6, "upper_mark_eV": -5.7}, "S 3p": {"electrons_per_atom": 4.5, "centre_eV": -1.96, "lower_mark_eV": -5.5, "upper_mark_eV": -0.2}, "I 5p": {"electrons_per_atom": 5.6, "centre_eV": -1.09, "lower_mark_eV": -2.7, "upper_mark_eV": -0.3}}, "shares_within_0.3_eV_of_the_valence_band_top_percent": {"I 5p": 39, "S 3p": 38, "N 2p": 14, "C 2p": 4, "Cd 4d": 2, "the rest": 3}, "shares_within_0.3_eV_of_the_conduction_band_bottom_percent": {"C 2p": 25, "N 2p": 24, "I 5p": 5, "S 3p": 2, "H 1s": 1, "the rest": 43}, "shares_of_the_highest_filled_state_percent": {"S 3p": 41, "I 5p": 35, "N 2p": 15, "C 2p": 5, "Cd 4d": 3, "the rest": 2}, "shares_of_the_lowest_empty_state_percent": {"N 2p": 15, "C 2p": 11, "I 5p": 6, "H 1s": 3, "S 3p": 3, "the rest": 62}}, "structure": {"cell": {"a": 10.973, "b": 8.273, "c": 14.351}, "sites": [["Cd", "8d", 0.1806, 0.1917, 0.172], ["C", "8d", 0.0887, 0.004, 0.8508], ["C", "8d", 0.1219, 0.2626, 0.8382], ["N", "8d", 0.0627, 0.1508, 0.8894], ["N", "8d", 0.161, 0.0282, 0.778], ["N", "8d", 0.1814, 0.1912, 0.7705], ["H", "8d", 0.0144, 0.1693, 0.9496], ["H", "8d", 0.1206, 0.3908, 0.852], ["S", "8d", 0.0399, 0.1829, 0.3868], ["I", "8d", 0.1755, 0.4949, 0.0556]], "relaxed_in": "r²SCAN+rVV10", "starting_structure": "a measured one from the Crystallography Open Database"}, "ground_state": {"method": "r²SCAN+rVV10", "program": "our DFT code", "energy_above_hull_meV_per_atom": 180, "magnetic_order": "none"}, "notes_on_the_results": {"notes": ["What a shell has below the lowest energy that is counted, as in the 2s bands of N, O and F, is left out, so its count can be short. That limit may run through a band here, so the marks and centres of C 2p, N 2p and H 1s may depend on it.", "The rest of the states lies in shells that aren't named, such as most elements' outer s, or in no orbital, as between the atoms. At the conduction-band bottom it is so large that the named shells are a poor description. Most metals' empty p shells aren't projected on, so their neighbours' counts and shares take in part of that weight."]}, "run_times": {"this_property": ["Our DFT code, r²SCAN+rVV10 single point with density of states (80 atoms, 3×3×3 k-mesh, 140-point k-mesh for the density of states): 4.0 min on 16 vCPUs (AMD EPYC)."]}}